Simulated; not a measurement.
{"formula": "FePdSbO6", "space_group": "P-31c", "property": "relaxed structure and formation energy", "method": {"name": "r²SCAN+U (U = 2.5 eV on Fe)", "program": "dft", "known_error": "On oxides and halides with a U in our tests, it missed measured formation enthalpies by 0.03 eV per atom and volumes by 1% on average. Its competing phases and elements may have used any of our builds. Put on one zero, their energies agreed within 0.13 meV per atom in nine of ten, but about one magnetic run in fifty ended in another state."}, "notes": ["A learned potential took the relaxation's first steps, and DFT finished it. No distortion of lower symmetry was looked for, except any that an order of spins or orbitals brings, so the crystal may be unstable against one.", "The values with spin–orbit coupling rest on a further run, with no atom moved and the spins started along c. All the others leave it out.", "The hull is built from a list of measured and predicted phases of these elements, in the same method. Most of those were relaxed by a learned potential and then loosely by DFT, which in a few left the potential's cell as it was.", "The energies of the metals with a U, and of O₂, F₂ and Cl₂, each have a shift that is fitted to measured formation enthalpies.", "Our list of phases has no other structure of this formula, so none was compared.", "In our tests on oxides, the gap in r²SCAN with a U missed measured ones by 0.5 eV on average, and was about as often too wide as too narrow.", "r²SCAN+U can choose the wrong magnetic order, or give one to a crystal that really has none."], "values": {"formation_energy_eV_per_atom": -1.252, "energy_above_hull_meV_per_atom": 60, "band_gap_eV": 1.52, "gap_is_direct": false, "least_direct_gap_eV": 1.58, "density_g_per_cm3": 6.45, "volume_Å3_per_atom": 10.88, "magnetic_order": "antiferromagnetic", "kind_of_order_is_decided_in_this_method": true, "net_moment_μB_per_formula_unit": 0.0, "formation_energy_with_spin_orbit_eV_per_atom": -1.249, "band_gap_with_spin_orbit_eV": 1.53, "dimensions_of_bonding": 3, "is_polar": false, "nearest_neighbours_Å": {"Sb–O": 1.99, "Pd–O": 2.0, "Fe–O": 2.06}, "neighbours": {"Fe": "6 O at 2.06 Å [FeO₆ octahedron, angles 87 to 93°]", "Pd": "6 O at 2.00 Å [PdO₆ octahedron, angles 85 to 94°]", "Sb": "6 O at 1.99 Å [SbO₆ octahedron, angles 85 to 94°]", "O": "1 Sb at 1.99 Å, 1 Pd at 2.00 Å and 1 Fe at 2.06 Å"}, "shortest_distances_of_other_pairs_Å": {"Pd–Sb": 2.94, "Fe–Pd": 3.66, "Fe–Sb": 3.66}, "lowest_mixture_of_other_formulas": [{"formula": "FeSbO4", "space_group": "I4_1md", "share_of_atoms": 0.667, "formation_energy_eV_per_atom": -1.694, "structure_is_from": "the Materials Project"}, {"formula": "PdO2", "space_group": "Pnnm", "share_of_atoms": 0.333, "formation_energy_eV_per_atom": -0.547, "structure_is_by_analogy": true}], "energy_above_that_mixture_meV_per_atom": 60}, "structure": {"cell": {"a": 5.09, "c": 8.726}, "sites": [["Fe", "2b", 0, 0, 0], ["Pd", "2c", "1/3", "2/3", 0.25], ["Sb", "2d", "2/3", "1/3", 0.25], ["O", "12i", 0.001, 0.3402, 0.6275]], "relaxed_in": "r²SCAN+U (U = 2.5 eV on Fe)", "before_relaxation": {"source": "a calculated one from the Alexandria database", "space_group": "P-31c", "cell": {"a": 5.155, "c": 8.84}, "sites": [["Fe", "2b", 0, 0, 0], ["Pd", "2c", "1/3", "2/3", 0.25], ["Sb", "2d", "2/3", "1/3", 0.25], ["O", "12i", 0.0017, 0.3403, 0.6269]]}}, "notes_on_the_results": {"notes": ["Through its 6 O, Fe shares corners with 6 Pd and 6 Sb. Through its 6 O, Pd shares edges with 3 Sb, and corners with 6 Fe. Through its 6 O, Sb shares edges with 3 Pd, and corners with 6 Fe.", "The formation energy is relative to Fe's fitted energy, fcc Pd (ferromagnetic in r²SCAN, unlike the real metal; the moments lower that metal by about 10 meV per Pd atom), rhombohedral Sb and O₂'s fitted energy.", "The relaxed crystal is itself among the listed phases, one from Alexandria.", "Occupations of the d shells' natural orbitals, out of 1 for each spin, with U = 2.5 eV on Fe: Fe, majority 1.00, 0.99 × 4 and minority 0.23 × 2, 0.11, 0.08 × 2.", "The band gap is indirect, from L to a point near k = (0.3, 0.11, 0.01). The least direct gap lies at L. Here k is in the reciprocal axes of the conventional cell."]}, "run_times": {"relaxation_and_ground_state": ["The learned potential PET-OMat, first guess at the structure, which DFT may not use (18 atoms): 17 s on 4 vCPUs (AMD EPYC).", "r²SCAN+U single point, 7 runs (18 atoms): from 9 s (48 k-points, light settings) to 23 s (75 k-points, spin-polarised) on 4 vCPUs (AMD EPYC), summing to 96 s.", "r²SCAN+U single point, 7 runs (spin-polarised): from 12 s (36 atoms, 24 k-points, light settings) to 52 s (72 atoms, 24 k-points, light settings) on 16 vCPUs (AMD EPYC), summing to 2.5 min.", "r²SCAN+U relaxation (18 atoms, 48 k-points, spin-polarised, 6 steps): 10 s on 16 vCPUs (AMD EPYC).", "r²SCAN+U single point with band energies, 3 runs (18 atoms, 320 k-points, spin-polarised): from 18 s (bands at 53 k-points) to 19 s (bands at 21 k-points) on 16 vCPUs (AMD EPYC), summing to 56 s.", "r²SCAN+U single point with band energies (18 atoms, 48 k-points, bands at 15 k-points, spin-polarised): 31 s on 4 vCPUs (Intel Xeon).", "r²SCAN+U+SOC single point with band energies (18 atoms, 48 k-points, bands at 15 k-points): 57 s on 16 vCPUs (AMD EPYC).", "Together these used 82 vCPU-minutes."]}}